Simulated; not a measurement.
{"formula": "NaTi2N3", "space_group": "Cmcm", "property": "band gap", "method": {"name": "HSE06, without phonons or spin–orbit coupling, but for the values that name the coupling", "program": "dft", "known_error": "In our tests on 27 semiconductors to which it gave under 1 eV, HSE06 missed the measured gap by 0.2 eV on average."}, "notes": ["The change that spin–orbit coupling makes to the gap is from HSE06 made self-consistent with it."], "structure": {"cell": {"a": 10.39, "b": 6.653, "c": 4.233}, "sites": [["Na", "4c", 0, 0.1331, 0.25], ["Ti", "8g", 0.1677, 0.6571, 0.25], ["N", "4c", 0, 0.7557, 0.25], ["N", "8g", 0.1952, 0.3609, 0.25]], "relaxed_in": "r²SCAN", "starting_structure": "a calculated one, made by putting other elements into a structure from the Materials Project or the Crystallography Open Database and relaxing it with the learned potential PET-OMat"}, "values": {"band_gap_eV": 0.82, "gap_type": "direct", "valence_top_at": "Γ", "conduction_bottom_at": "Γ", "least_direct_gap_eV": 0.82, "band_gap_with_spin_orbit_eV": 0.82, "least_direct_gap_with_spin_orbit_eV": 0.82}, "ground_state": {"method": "r²SCAN", "program": "dft", "energy_above_hull_meV_per_atom": 73, "band_gap_eV": 0.26, "magnetic_order": "none"}, "notes_on_the_results": {"notes": ["The remaining notes are on the crystal's structure and ground state.", "The crystal lies 73 meV per atom above another structure of this formula, one from our own calculations in space group P-3m1."]}, "run_times": {"this_property": ["HSE06 single point with band energies, 2 runs (12 atoms, 147 k-points): 14 s (bands at 5 k-points) and 20 s (bands at 2 k-points) on 16 vCPUs (AMD EPYC).", "HSE06 single point (12 atoms, 147 k-points): 11 s on 16 vCPUs (AMD EPYC).", "r²SCAN+SOC single point with band energies (12 atoms, 80 k-points, with a search for the band edges over many further k-points): 8 s on 16 vCPUs (AMD EPYC).", "HSE06+SOC single point (12 atoms, 147 k-points): 98 s on 16 vCPUs (AMD EPYC).", "HSE06+SOC single point with band energies (12 atoms, 147 k-points, bands at 5 k-points): 2.6 min on 16 vCPUs (AMD EPYC).", "Together these used 82 vCPU-minutes."]}}